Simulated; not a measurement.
{"formula": "BaGaSnH", "space_group": "P3m1", "property": "second-order optical susceptibility", "method": {"name": "r²SCAN perturbation theory to third order, for the electrons at low frequency with the ions held", "program": "The DFT code, with our own scripts for the figures over directions", "known_error": "The error of these figures isn't known, since our tests against measurement counted no such run."}, "notes": ["The response has local fields but no excitons, and keeps r²SCAN's own gap, which is about 0.8 eV on its k-mesh, though a mesh can miss the band edges.", "A direction in square brackets is a lattice vector's.", "The values leave out spin–orbit coupling.", "The remaining notes are on the crystal's structure and ground state.", "With spin–orbit coupling a gap in r²SCAN is usually too narrow, so it needn't be nearer the real one than the gap without."], "caution": "Some of these results are doubtful; see the notes after them.", "structure": {"cell": {"a": 4.561, "c": 5.387}, "sites": [["Ba", "1a", 0, 0, 0], ["Ga", "1b", "1/3", "2/3", 0.4172], ["Sn", "1c", "2/3", "1/3", 0.5419], ["H", "1b", "1/3", "2/3", 0.0985]], "relaxed_in": "r²SCAN", "starting_structure": "a calculated one from the Materials Project"}, "values": {"powder_d_pm_per_V": null, "largest_d_with_pump_and_harmonic_polarised_alike_pm_per_V": null}, "ground_state": {"method": "r²SCAN", "program": "dft", "energy_above_hull_meV_per_atom": 0, "magnetic_order": "none"}, "notes_on_the_results": {"notes": ["This run failed a check, so its figures are only in these notes, as calculated, and aren't given as values. In r²SCAN the least direct gap is only 0.55 eV, under our limit of 0.7 eV, below which a response of third order depends strongly on the gap, and may not be converged.", "d = χ⁽²⁾/2 in pm/V, with x along a and z along c: d₃₁ = +71.0, d₂₂ = +31.5, d₃₃ = +23.3, and symmetry gives the rest.", "Kurtz and Perry's root mean square over orientations, as for a powder, is 76.4 pm/V. With the pump and its harmonic polarised alike, d reaches 104 pm/V, along [1 −1 1].", "The electrons' refractive index at low frequency is 4.271 for light polarised across c and 3.213 along it. Miller's ratio, the powder's d over the cube of the mean susceptibility of 14.6, is 0.025 pm/V. The run bounds its own numerical error at 0.11 pm/V in an entry of d.", "The remaining notes are on the crystal's structure and ground state.", "At its size, the gap in r²SCAN is typically 20 to 40% too narrow, by our tests, and can be under half the real one."]}, "run_times": {"this_property": ["r²SCAN DFPT Raman tensors and χ⁽²⁾ with their ground state (4 atoms, 5×5×5 k-mesh, 648-point k-mesh for the density and further k-points of its own for the field's response): 3.3 min on 16 vCPUs (AMD EPYC)."]}}